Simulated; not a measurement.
{"formula": "RbKZnSn", "space_group": "P2_1/m", "property": "effective masses", "method": {"name": "r²SCAN without spin–orbit coupling or phonons, as the bare bands' conductivity masses, averaged over each edge's carriers at 300 K", "program": "The DFT code and BoltzTraP2 26.3.1", "known_error": "In our tests against HSE06 with spin–orbit coupling, r²SCAN's mean masses were 8% off for the electrons of 12 semiconductors and 13% off for the holes of nine, which were mostly too light."}, "notes": ["A carrier's mass is the harmonic mean over directions.", "The distance to the next band is the least at one k-point, among the states within 0.1 eV of the edge.", "Coordinates of k are in the reciprocal axes of the conventional cell."], "structure": {"cell": {"a": 6.682, "b": 6.474, "c": 7.239, "beta": 107.27}, "sites": [["Rb", "2e", 0.4608, 0.25, 0.8252], ["K", "2e", 0.8074, 0.25, 0.4991], ["Zn", "2a", 0, 0, 0], ["Sn", "2e", 0.2255, 0.25, 0.2565]], "relaxed_in": "r²SCAN", "starting_structure": "a calculated one from the Open Quantum Materials Database"}, "values": {"electron_mass_mₑ": 0.86, "electron_masses_by_direction_mₑ": {"along b": 0.6, "at 9° from [10−1]": 0.82, "at 14° from [101]": 1.7}, "electron_density_of_states_mass_mₑ": 1.1, "effective_density_of_conduction_states_at_300_K_per_cm3": 3.1e+19, "conduction_bottom_at": "Γ", "distance_to_the_next_conduction_band_eV": 0.57, "hole_mass_mₑ": 1.3, "hole_masses_by_direction_mₑ": {"at 11° from c": 0.79, "along b": 1.3, "at 11° from the normal to the bc plane": 4.7}, "hole_density_of_states_mass_mₑ": 2.2, "effective_density_of_valence_states_at_300_K_per_cm3": 8.3e+19, "valence_top_at": "zone-boundary point k = (0.5, 0, −0.5)", "distance_to_the_next_valence_band_eV": 0.5}, "ground_state": {"method": "r²SCAN", "program": "dft", "energy_above_hull_meV_per_atom": 0, "magnetic_order": "none"}, "notes_on_the_results": {"notes": ["The remaining notes are on the crystal's structure and ground state.", "At its size, the gap in r²SCAN is typically 20 to 40% too narrow, by our tests, and can be under half the real one."]}, "run_times": {"this_property": ["r²SCAN single point with band energies, 2 runs (8 atoms, 80 k-points): 9 s (bands at 2 k-points) and 21 s (bands at 60 k-points) on 4 vCPUs (AMD EPYC).", "r²SCAN single point with band energies, 4 runs (8 atoms, 80 k-points): from 8 s (bands at 261 k-points) to 14 s (bands at 320 k-points) on 16 vCPUs (AMD EPYC), summing to 43 s.", "BoltzTraP2, band interpolation and Boltzmann transport (8 atoms, 4 bands, 572 irreducible k-points): 6 s on 4 vCPUs (AMD EPYC).", "Together these used 14 vCPU-minutes."]}}